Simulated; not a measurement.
{"formula": "Ba3Ca2Bi4", "space_group": "C2/m", "property": "Bader charges", "method": {"name": "r²SCAN+rVV10, with Bader's analysis of the density", "program": "our DFT code", "known_error": "In our tests on over 100 crystals, our DFT code's and VASP's mean charges of an element differed by 0.01 e in the median, and by about 0.3 e at most, in perchlorates, where our DFT code's match a calculation with all the electrons."}, "notes": ["Sites are numbered by element in the order of the structure's list, and are given only where an element's atoms differ by 0.05 e or more.", "A Bader charge is not an oxidation state: in a salt it's usually smaller, and in an alloy it also counts how the atoms share the space.", "Our own script averages the atoms' charges, and gives any maximum of the density on a bond between two like atoms of a non-metal or metalloid to those atoms.", "Electrons between the atoms, as in an electride, count as an atom's unless the density has a maximum there.", "The values leave out spin–orbit coupling."], "structure": {"cell": {"a": 18.268, "b": 5.332, "c": 7.804, "beta": 108.86}, "sites": [["Ba", "2a", 0, 0, 0], ["Ba", "4i", 0.1372, 0, 0.5707], ["Ca", "4i", 0.3304, 0, 0.9946], ["Bi", "4i", 0.2147, 0, 0.2169], ["Bi", "4i", 0.4974, 0, 0.6932]], "relaxed_in": "r²SCAN+rVV10", "starting_structure": "a calculated one from the Alexandria database"}, "values": {"mean_charges_e": {"Ba": 1.27, "Ca": 1.34, "Bi": -1.62}, "charges_of_unlike_sites_e": {"Ba1": 1.21, "Ba2": 1.3, "Bi1": -1.93, "Bi2": -1.32}, "mean_basin_volumes_Å3": {"Ba": 31.9, "Ca": 16.8, "Bi": 57.6}}, "ground_state": {"method": "r²SCAN+rVV10", "program": "our DFT code", "energy_above_hull_meV_per_atom": 70, "magnetic_order": "none"}, "run_times": {"this_property": ["Our DFT code, r²SCAN+rVV10 single point with Bader charges (9 atoms, 288 k-points): 18 s on 16 vCPUs (AMD EPYC)."]}}